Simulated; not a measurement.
{"formula": "HfFePd6", "space_group": "P4/mmm", "property": "relaxed structure and formation energy", "method": {"name": "r²SCAN", "program": "dft", "known_error": "On magnetic metals in our tests, it missed measured formation enthalpies by 0.08 eV per atom and volumes by 2% on average. Its competing phases and elements may have used any of our builds. Put on one zero, their energies agreed within 0.13 meV per atom in nine of ten, but about one magnetic run in fifty ended in another state."}, "notes": ["A learned potential took the relaxation's first steps, and DFT finished it. No distortion of lower symmetry was looked for, except any that an order of spins or orbitals brings, so the crystal may be unstable against one.", "The values with spin–orbit coupling rest on a further run, with no atom moved and the spins started along c. All the others leave it out.", "The hull is built from a list of measured and predicted phases of these elements, in the same method. Most of those were relaxed by a learned potential and then loosely by DFT, which in a few left the potential's cell as it was.", "In our tests the cohesive energies of 22 transition metals missed by 0.4 eV per atom on average, and a compound carries its elements' errors in proportion.", "The states at the Fermi level are averaged over about 0.1 eV.", "A label such as Pd1 counts that element's sites, in the structure's order.", "The formation energy is relative to hcp Hf, ferromagnetic bcc Fe and fcc Pd (ferromagnetic in r²SCAN, unlike the real metal; the moments lower that metal by about 10 meV per Pd atom).", "Our list of phases has no other structure of this formula, so none was compared.", "r²SCAN puts the magnetic metals Cr, Fe and Co too low in energy beside many of their compounds, so one that has been made can seem unstable, most of all where that element is among its competing phases. In our tests, the formation energies of CoSb, Co₂P, Zr₂Co, HfCo₂, FeGe, FeSi and Cr₃Si lay about 0.1 to 0.2 eV per atom above measured ones, but those of Pt's alloys with Cr or Fe (CrPt₃, FePt, FePt₃ and Fe₃Pt) lay about as far below.", "r²SCAN can give a metal moments that are too large, or that the real one lacks, and can choose the wrong order."], "structure": {"cell": {"a": 3.932, "c": 7.828}, "sites": [["Hf", "1a", 0, 0, 0], ["Fe", "1b", 0, 0, 0.5], ["Pd", "1c", 0.5, 0.5, 0], ["Pd", "1d", 0.5, 0.5, 0.5], ["Pd", "4i", 0, 0.5, 0.2559]], "relaxed_in": "r²SCAN", "before_relaxation": {"source": "a calculated one from the Alexandria database", "space_group": "P4/mmm", "cell": {"a": 3.964, "c": 7.878}, "sites": [["Hf", "1a", 0, 0, 0], ["Fe", "1b", 0, 0, 0.5], ["Pd", "1c", 0.5, 0.5, 0], ["Pd", "1d", 0.5, 0.5, 0.5], ["Pd", "4i", 0, 0.5, 0.2557]]}}, "values": {"formation_energy_eV_per_atom": -0.521, "energy_above_hull_meV_per_atom": 5, "cohesive_energy_eV_per_atom": 4.97, "band_gap_eV": 0.0, "states_at_fermi_level_per_eV_per_atom": 0.32, "unenhanced_sommerfeld_coefficient_mJ_per_K2_per_mol_of_atoms": 0.75, "density_g_per_cm3": 11.98, "volume_Å3_per_atom": 15.13, "magnetic_order": "ferromagnetic", "kind_of_order_is_decided_in_this_method": true, "net_moment_μB_per_formula_unit": 4.48, "formation_energy_with_spin_orbit_eV_per_atom": -0.52, "band_gap_with_spin_orbit_eV": 0.0, "states_at_fermi_level_with_spin_orbit_per_eV_per_atom": 0.32, "dimensions_of_bonding": 3, "is_polar": false, "nearest_neighbours_Å": {"Fe–Pd": 2.74, "Pd–Pd": 2.74, "Hf–Pd": 2.78}, "neighbours": {"Hf": "12 Pd (4 at 2.78 and 8 at 2.81 Å) [cuboctahedron]", "Fe": "12 Pd (8 at 2.74 and 4 at 2.78 Å) [cuboctahedron]", "Pd1": "4 Hf at 2.78 Å and 8 Pd at 2.81 Å [cuboctahedron]", "Pd2": "8 Pd at 2.74 Å and 4 Fe at 2.78 Å [cuboctahedron]", "Pd3": "2 Fe at 2.74 Å, 8 Pd (2 at 2.74, 4 at 2.78 and 2 at 2.81 Å) and 2 Hf at 2.81 Å [cuboctahedron]"}, "shortest_distances_of_other_pairs_Å": {"Hf–Fe": 3.91, "Hf–Hf": 3.93, "Fe–Fe": 3.93}, "lowest_mixture_of_other_formulas": [{"formula": "Hf3FePd12", "space_group": "P4/mmm", "share_of_atoms": 0.667, "formation_energy_eV_per_atom": -0.71, "structure_is_from": "Alexandria"}, {"formula": "Fe2Pd7", "space_group": "Fmmm", "share_of_atoms": 0.25, "formation_energy_eV_per_atom": -0.157, "structure_is_by_analogy": true}, {"formula": "FePd2", "space_group": "I4/mmm", "share_of_atoms": 0.083, "formation_energy_eV_per_atom": -0.161, "structure_is_from": "Alexandria"}], "energy_above_that_mixture_meV_per_atom": 5}, "run_times": {"relaxation_and_ground_state": ["The learned potential PET-OMat, first guess at the structure, which DFT may not use (8 atoms): 10 s on 4 vCPUs (AMD EPYC).", "r²SCAN single point, 11 runs: from 8 s (8 atoms, 294 k-points, light settings) to 34 s (16 atoms, 196 k-points, spin-polarised, light settings) on 4 vCPUs (AMD EPYC), summing to 3.6 min.", "r²SCAN single point, 4 runs (spin-polarised): from 12 s (16 atoms, 150 k-points, light settings) to 37 s (32 atoms, 96 k-points, light settings) on 16 vCPUs (AMD EPYC), summing to 96 s.", "r²SCAN relaxation, 3 runs (spin-polarised): from 11 s (8 atoms, 294 k-points, 5 steps) to 25 s (16 atoms, 160 k-points, 4 steps) on 16 vCPUs (AMD EPYC), summing to 50 s.", "r²SCAN single point with band energies (8 atoms, 800 k-points, bands at 186 k-points, spin-polarised): 18 s on 16 vCPUs (AMD EPYC).", "r²SCAN single point with density of states (8 atoms, 144 k-points, 1,152-point k-mesh for the density of states, spin-polarised): 26 s on 4 vCPUs (AMD EPYC).", "r²SCAN+SOC single point with density of states (8 atoms, 144 k-points, 1,152-point k-mesh for the density of states): 23 s on 16 vCPUs (AMD EPYC).", "Together these used 67 vCPU-minutes."]}}